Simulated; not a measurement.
{"formula": "RuI3Cl", "space_group": "Cmcm", "property": "effective masses", "method": {"name": "r²SCAN+rVV10 without spin–orbit coupling or phonons, as the bare bands' conductivity masses, averaged over each edge's carriers at 300 K", "program": "The DFT code and BoltzTraP2 26.3.1", "known_error": "We have no test on magnets, whose masses depend strongly on the functional."}, "notes": ["A carrier's mass is the harmonic mean over directions.", "The distance to the next band is the least at one k-point, among the states within 0.1 eV of the edge.", "Spin–orbit coupling on its heavy atoms can change the masses markedly.", "The moments are held in their order, which a real crystal may have lost at 300 K. Another order, even of nearly the same energy, can halve or double a heavy mass.", "The remaining notes are on the crystal's structure and ground state.", "Without a U, the gap in r²SCAN+rVV10 of a compound with moments on an open d shell can be several times too narrow.", "The magnetic orders were compared without spin–orbit coupling, which is strong on Ru, and can change which is lowest.", "r²SCAN+rVV10 can choose the wrong magnetic order, or give one to a crystal that really has none."], "caution": "Some of these results are doubtful; see the notes after them.", "values": {"electron_mass_mₑ": 0.92, "electron_masses_by_direction_mₑ": {"along c": 0.71, "along b": 0.82, "along a": 1.5}, "electron_density_of_states_mass_mₑ": 1.5, "effective_density_of_conduction_states_at_300_K_per_cm3": 4.7e+19, "distance_to_the_next_conduction_band_of_its_spin_eV": 0.0, "hole_mass_mₑ": 1.4, "hole_masses_by_direction_mₑ": {"along c": 0.88, "along a": 1.1, "along b": 7.6}, "hole_density_of_states_mass_mₑ": 2.5, "effective_density_of_valence_states_at_300_K_per_cm3": 9.9e+19, "distance_to_the_next_valence_band_of_its_spin_eV": 0.0}, "structure": {"cell": {"a": 9.416, "b": 8.374, "c": 7.921}, "sites": [["Ru", "4c", 0, 0.0111, 0.25], ["I", "4c", 0, 0.3189, 0.25], ["I", "8e", 0.195, 0, 0], ["Cl", "4c", 0, 0.7307, 0.25]], "relaxed_in": "r²SCAN+rVV10", "starting_structure": "a calculated one from the Alexandria database"}, "ground_state": {"method": "r²SCAN+rVV10", "program": "dft", "energy_above_hull_meV_per_atom": 28, "magnetic_order": "antiferromagnetic"}, "notes_on_the_results": {"notes": ["The gap of these bands, 0.22 eV, is well under HSE06's, 0.78, so their edges may be other states than the real ones, or have other shapes.", "The magnetic cell is twice as large as the crystal's primitive cell. That folds the bands, so the next band can be the same one, brought from another wavevector.", "The remaining notes are on the crystal's structure and ground state.", "The ground state's band edges weren't searched for again with spin–orbit coupling, so its gap with that may be too wide."]}, "run_times": {"this_property": ["r²SCAN+rVV10 single point with band energies, 7 runs (20 atoms, 64 k-points, spin-polarised): from 24 s (bands at 1 k-point) to 3.8 min (bands at 320 k-points) on 16 vCPUs (Intel Xeon), summing to 17 min.", "BoltzTraP2, band interpolation and Boltzmann transport (20 atoms, 24 bands, 533 irreducible k-points): 14 s on 4 vCPUs (AMD EPYC).", "Together these used 4.4 vCPU-hours."]}}